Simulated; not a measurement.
{"formula": "BaMg2PdGa", "space_group": "P4/mmm", "property": "magnetic ground state among collinear orders", "method": {"name": "r²SCAN", "program": "dft", "known_error": "On metals with no moment on V to Ni or in an f shell in our tests, it told rightly whether a magnet has a net moment or is an antiferromagnet in 4 of 7, gave moments to 7 of 18 that have no magnetic order, and made weak magnets' moments several times too large. Its competing phases and elements may have used any of our builds. Put on one zero, their energies agreed within 0.13 meV per atom in nine of ten, but about one magnetic run in fifty ended in another state."}, "notes": ["The moments are spins alone, and a site's is that within a sphere whose radius is about 0.4 of its atom's shortest bond.", "The polarisation is averaged over about 0.1 eV.", "r²SCAN can give a metal moments that are too large, or that the real one lacks, and can choose the wrong order."], "caution": "Some of these results are doubtful; see the notes after them.", "values": {"magnetic_order": "ferromagnetic", "kind_of_order_is_decided_in_this_method": true, "net_moment_μB_per_formula_unit": 0.87, "magnetisation_T": 0.079, "site_moments_μB": {"Ba": 0.17, "Pd": 0.1, "Ga": 0.03}, "spin_polarisation_at_fermi_level_percent": 3, "list_of_orders": [{"order": "parallel spins", "energy_meV_per_magnetic_atom": 0}, {"order": "no moments", "energy_meV_per_magnetic_atom": 26}]}, "structure": {"cell": {"a": 5.104, "c": 4.916}, "sites": [["Ba", "1a", 0, 0, 0], ["Mg", "2e", 0, 0.5, 0.5], ["Pd", "1d", 0.5, 0.5, 0.5], ["Ga", "1c", 0.5, 0.5, 0]], "relaxed_in": "r²SCAN", "starting_structure": "a calculated one from the Alexandria database"}, "ground_state": {"method": "r²SCAN", "program": "dft", "energy_above_hull_meV_per_atom": 99}, "notes_on_the_results": {"notes": ["By their coarse meshes of k-points, the list's energies can be several meV off.", "This is the lowest state found from eight collinear starts. The list's distances and energies, per Pd, are from rougher runs with fewer k-points, on the structure relaxed from parallel spins. With the two compared states relaxed and with the full k-points, the best other state lies 37 meV per Pd higher. Most of the moment lies outside the spheres of the atoms that count as magnetic, so these energies aren't couplings between those atoms' spins."]}}